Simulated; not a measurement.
{"formula": "Ba2EuBiO6", "space_group": "P-1", "property": "refractive index and optical absorption", "method": {"name": "r²SCAN by independent particles, moved to HSE06's gap, without excitons, local fields, phonons or spin–orbit coupling", "program": "dft", "known_error": "We have no test on magnets, and in our tests on 54 other crystals with direct gaps over 1.2 eV, it missed the refractive index measured below the gap by 3% on average."}, "notes": ["Spin–orbit coupling, which is left out, splits a partly filled f shell, and may change the gap and this spectrum markedly.", "The onsets share the error of HSE06's gap. We have no test on trivalent europium, whose empty 4f level may set the gap, and in our tests on three chalcogenides of divalent europium, whose gaps start from 4f levels, HSE06 was 1 to 1.5 eV narrower than the measured gap.", "The remaining notes are on the crystal's structure and ground state.", "The crystal's structure is within 0.1 Å of space group R-3.", "r²SCAN puts Eu's filled 4f levels too high, which narrows the gap of a compound of divalent Eu or closes it, and its volume can be 5% too small. It also binds trivalent Eu too weakly, by about 0.6 eV for each Eu atom beyond its usual error, in our test against measurement.", "Beside the open 4f shell of trivalent Ce, Eu or Yb, the gap in r²SCAN usually opens at the 4f levels, and was 4 to 8 times too narrow in our tests on five oxides.", "r²SCAN can choose the wrong magnetic order, or give one to a crystal that really has none."], "caution": "Some of these results are doubtful; see the notes after them.", "values": {"refractive_index_at_long_wavelengths": 1.95, "electronic_permittivity": 3.82, "refractive_index_at_589_nm": 1.99, "refractive_index_at_589_nm_by_polarisation": {"at 19° from a": 1.98, "at 50° from b": 2.0, "at 25° from c": 2.0}, "birefringence_at_long_wavelengths": 0.013, "birefringence_at_589_nm": 0.021, "abbe_number": 32, "onset_of_direct_absorption_at_1_per_μm_eV": 3.62, "onset_above_band_gap_eV": 0.22, "onset_of_direct_absorption_at_10_per_μm_eV": 5.12, "direct_absorption_at_589_nm_per_μm": 0, "efficiency_of_an_ideal_solar_cell_0.5_μm_thick_by_direct_absorption_percent": 0.8}, "structure": {"cell": {"a": 6.092, "b": 6.095, "c": 6.096, "alpha": 60.7, "beta": 60.76, "gamma": 60.71}, "sites": [["Ba", "2i", 0.2509, 0.2511, 0.2519], ["Eu", "1a", 0, 0, 0], ["Bi", "1h", 0.5, 0.5, 0.5], ["O", "2i", 0.207, 0.3126, 0.7337], ["O", "2i", 0.2604, 0.7925, 0.6877], ["O", "2i", 0.315, 0.7376, 0.2049]], "relaxed_in": "r²SCAN", "starting_structure": "a guess, made by putting other elements into another crystal's structure, and relaxing or resizing it with learned potentials"}, "ground_state": {"method": "r²SCAN", "program": "dft", "energy_above_hull_meV_per_atom": 0, "magnetic_order": "antiferromagnetic"}, "notes_on_the_results": {"notes": ["Every transition is moved up by 2.99 eV, which makes the least direct gap 3.62 eV, as in HSE06. The band gap in HSE06 is 3.39 eV, and without phonons nothing is absorbed between the two.", "The transition across r²SCAN's least direct gap is forbidden or nearly so: its Kane energy 2|p|²/m is under 0.01 eV. No transition at that point up to 3.0 eV higher has a mean Kane energy of 1 eV.", "Some polarisation reaches 1 per μm at 3.62 eV, and at 3.83 eV all of them do, a spread of 0.21 eV. The first polarisation lies at 23° from c and the last perpendicular to the bc plane, 87° apart.", "Up to 11 eV, the mean ε₂, smoothed by 0.1 eV, has peaks of 0.71 at 3.8 eV, 2.1 at 5.6 eV, 3.0 at 7.0 eV and 6.1 at 10.3 eV.", "The shift exceeds the gap that it corrects, so the strength of the absorption near the edge is uncertain. Where that absorption is strong, the index is uncertain too, even at long wavelengths. In a magnet one shift for all transitions is crude, and those within an ion's own shell, which colour many such crystals, are missing. With Bi, spin–orbit coupling could lower the edge by anything from almost nothing to about 1.2 eV, and no value from this spectrum is corrected for that. If p, d or f levels of Bi form a band edge, spin–orbit coupling mixes them, which can brighten a weak or forbidden transition, though not one that parity forbids, and can shrink the spread between polarisations. r²SCAN misplaces the f levels of Eu, so the transitions from or to them are unreliable.", "The remaining notes are on the crystal's structure and ground state.", "The crystal's relaxation began in space group C2/m with 10 atoms in the primitive cell, and didn't keep that symmetry.", "Its Eu has a moment of about 6 μB, which marks it as trivalent, or nearly so. The real trivalent ion has no moment in its ground state, since its orbital moment, which is left out here, cancels its spin. r²SCAN also puts its one empty majority-spin 4f level at or just above the Fermi level, which closes any real gap or makes it far too narrow."]}, "run_times": {"this_property": ["HSE06 single point with band energies (20 atoms, 24 k-points, bands at 4 k-points, spin-polarised): 97 s on 16 vCPUs (Intel Xeon).", "r²SCAN single point with independent-particle optics (20 atoms, 108 k-points, 199 bands, k·p interpolation between the k-points, spin-polarised): 94 s on 16 vCPUs (Intel Xeon).", "r²SCAN single point with independent-particle optics (20 atoms, 108 k-points, 1 k-point for the optics, 71 empty bands, spin-polarised): 4.0 min on 16 vCPUs (Intel Xeon).", "Together these used 1.9 vCPU-hours."]}}